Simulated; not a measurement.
{"formula": "BaAg2Al2", "space_group": "I4/mmm", "property": "electric field gradients and quadrupole couplings", "method": {"name": "r²SCAN", "program": "dft", "known_error": "In our tests on 74 crystals, 83 quadrupole couplings of various elements lay typically 10% from the measured ones, and within 25% four times in five, though small ones can be far off."}, "notes": ["The gradients are for atoms at rest. Vzz is the tensor's principal value of largest size. A coupling is the size of eQVzz/h, for the isotope's tabulated quadrupole moment Q (Stone, IAEA, INDC(NDS)-0833, 2021)."], "caution": "Some of these results are doubtful; see the notes after them.", "structure": {"cell": {"a": 4.479, "c": 11.937}, "sites": [["Ba", "2a", 0, 0, 0], ["Ag", "4e", 0, 0, 0.3693], ["Al", "4d", 0, 0.5, 0.25]], "relaxed_in": "r²SCAN", "starting_structure": "a calculated one from the Open Quantum Materials Database"}, "values": {"sites": {"Ba": {"Vzz_1e21_V_per_m2": 0.62, "asymmetry": 0.0, "isotope": "137Ba", "quadrupole_coupling_size_MHz": 3.53, "highest_NQR_line_MHz": 1.77}, "Ag": {"Vzz_1e21_V_per_m2": 1.57, "asymmetry": 0.0}, "Al": {"Vzz_1e21_V_per_m2": -0.94, "asymmetry": 0.0, "Vzz_axis": "along c", "isotope": "27Al", "quadrupole_coupling_size_MHz": 3.32, "highest_NQR_line_MHz": 0.995}}}, "ground_state": {"method": "r²SCAN", "program": "dft", "energy_above_hull_meV_per_atom": 88, "magnetic_order": "none"}, "notes_on_the_results": {"notes": ["By Löwdin's projections, Al's p orbital along the axis of Vzz holds 0.86 electrons, and the two across it 0.73 each on average. These counts move charge from anions to cations, so they compare only between sites with like neighbours, and to about 0.03 electron. In our tests an imbalance of under 0.2 electron followed the gradient poorly.", "At Ba and Ag, a coarser mesh of k-points may change the gradient by up to a quarter, or by 0.04 × 10²¹ V/m² where it is small."]}, "run_times": {"this_property": ["r²SCAN single point with electric field gradients (5 atoms, 3,888 k-points): 9 s on 16 vCPUs (AMD EPYC).", "r²SCAN single point with electric field gradients (5 atoms, 1,600 k-points): 13 s on 4 vCPUs (AMD EPYC).", "r²SCAN single point (5 atoms, 864 k-points): 12 s on 4 vCPUs (AMD EPYC).", "Together these used 4.1 vCPU-minutes."]}}